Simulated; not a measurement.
{"formula": "Ta4Nb3Co6", "space_group": "R-3m", "property": "altermagnetism and spin splitting", "method": {"name": "r²SCAN", "program": "dft", "known_error": "Its classing of a given order agreed with a second analysis for all 137 antiferromagnets in our tests, so it is as sure as the calculated order and structure."}, "notes": ["The values leave out spin–orbit coupling.", "The remaining notes are on the crystal's structure and ground state.", "r²SCAN puts the magnetic metals Cr, Fe and Co too low in energy beside many of their compounds, so one that has been made can seem unstable, most of all where that element is among its competing phases.", "A non-collinear magnetic order, of which none was calculated, may be lower.", "r²SCAN can give a metal moments that are too large, or that the real one lacks, and can choose the wrong order."], "caution": "The crystal's structure or ground state is in some doubt; see the notes after the results.", "structure": {"cell": {"a": 4.948, "c": 26.211}, "sites": [["Ta", "6c", 0, 0, 0.3456], ["Ta", "6c", 0, 0, 0.4498], ["Nb", "3a", 0, 0, 0], ["Nb", "6c", 0, 0, 0.1653], ["Co", "18h", 0.1624, 0.8376, 0.7447]], "relaxed_in": "r²SCAN", "starting_structure": "a calculated one from the Open Quantum Materials Database"}, "values": {"is_altermagnet": false, "largest_spin_moment_within_a_sphere_μB": 1.06}, "ground_state": {"method": "r²SCAN", "program": "dft", "energy_above_hull_meV_per_atom": 63, "magnetic_order": "antiferromagnetic", "kind_of_order_is_decided_in_this_method": false}, "notes_on_the_results": {"notes": ["In the calculated order, spins are opposed in 2/3 of the Co–Co pairs at 2.41 Å and in 2/3 at 2.54 Å. The real crystal's pattern can be another.", "It isn't an altermagnet, since a translation takes one spin's atoms to the other's, which makes the two spins' bands the same at every k-point. None of the orders that were searched is one.", "The remaining notes are on the crystal's structure and ground state.", "Another structure of this formula, one from OQMD in space group R-3m too but with its atoms arranged differently, lies 18 meV per atom below the crystal.", "The magnetic order is undecided, since the lowest states are too close to rank with confidence.", "In its magnetic order, a distortion strains the crystal by up to 0.4%, which is averaged out in the structure that is given."]}}